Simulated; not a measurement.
{"formula": "LiAl3", "space_group": "Pm-3m", "property": "relaxed structure and ground state", "method": {"name": "revPBE", "program": "dft", "in_general": "The crystal is relaxed with density functional theory in a plane-wave PAW code, using revPBE, a GGA functional, with spin. DFT starts from a learned potential's guess (PET-MAD or PET-OMat) where that lies near the starting structure, and from the starting structure too where the guess goes far. A few collinear magnetic orders are tried wherever a moment survives, and the relaxation keeps the starting symmetry unless such an order lowers it. All this is at 0 K, for perfectly ordered crystals, without zero-point energy, spin–orbit coupling, a Hubbard U or long-range dispersion forces."}, "structure": {"cell": {"a": 4.051}, "sites": [["Li", "1a", 0, 0, 0], ["Al", "3c", 0, 0.5, 0.5]], "relaxed_in": "revPBE", "starting_structure": "a calculated one from the Materials Project", "before_relaxation": {"space_group": "Pm-3m", "cell": {"a": 3.996}, "sites": [["Li", "1a", 0, 0, 0], ["Al", "3c", 0, 0.5, 0.5]]}}, "values": {"volume_Å3_per_atom": 16.62, "density_g_per_cm3": 2.2, "formation_energy_eV_per_atom": -0.091, "band_gap_eV": 0.0, "magnetic_order": "none"}, "notes_on_the_results": {"notes": ["Relaxed LiAl₃: space group Pm-3m, 4 atoms in the primitive cell, 16.62 Å³ per atom, 2.20 g/cm³", "Neighbours: Li has 12 Al at 2.86 Å [cuboctahedron]. Al has 4 Li at 2.86 Å and 8 Al at 2.86 Å [cuboctahedron].", "Formation energy: −0.091 eV per atom, from bcc Li (space group Im-3m) and fcc Al (space group Fm-3m).", "Magnetism: no moments survive from a start with parallel spins.", "Band gap (revPBE): none, so it is a metal. The density of states at the Fermi level, averaged over about 0.1 eV, is 0.33 per eV per atom."]}, "run_times": {"this_calculation": ["revPBE single point, 3 runs (4 atoms): from 3 s (128 k-points, spin-polarised) to 3 s (500 k-points, light settings) on 4 vCPUs (AMD EPYC), summing to 9 s.", "revPBE relaxation, 2 runs (4 atoms): 6 s (686 k-points, 5 steps) and 6 s (3,456 k-points, 4 steps) on 4 vCPUs (AMD EPYC).", "revPBE single point with band energies (4 atoms, 686 k-points, bands at 140 k-points): 4 s on 4 vCPUs (AMD EPYC).", "Together these used 1.7 vCPU-minutes."]}}